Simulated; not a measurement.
{"formula": "Sr2Ca3Zn2", "space_group": "C2/m", "property": "relaxed structure and formation energy", "method": {"name": "r²SCAN", "program": "dft", "known_error": "On alloys and other crystals with few anions or none in our tests, it missed measured formation enthalpies by 0.05 eV per atom and volumes by 1.5% on average. Its competing phases and elements may have used any of our builds. Put on one zero, their energies agreed within 0.13 meV per atom in nine of ten, but about one magnetic run in fifty ended in another state."}, "notes": ["A learned potential took the relaxation's first steps, and DFT finished it. No distortion of lower symmetry was looked for, except any that an order of spins or orbitals brings, so the crystal may be unstable against one.", "The hull is built from a list of measured and predicted phases of these elements, in the same method. Most of those were relaxed by a learned potential and then loosely by DFT, which in a few left the potential's cell as it was.", "The states at the Fermi level are averaged over about 0.1 eV.", "A label such as Ca1 counts that element's sites, in the structure's order.", "The formation energy is relative to fcc Sr (ferromagnetic in r²SCAN, unlike the real metal; the moments lower that metal by about 8 meV per Sr atom), fcc Ca and hcp Zn.", "Our list of phases has no other structure of this formula, so none was compared.", "r²SCAN can give a metal moments that are too large, or that the real one lacks, and can choose the wrong order."], "caution": "Some of these results are doubtful; see the notes after them.", "structure": {"cell": {"a": 13.312, "b": 4.32, "c": 9.837, "beta": 115.29}, "sites": [["Sr", "4i", 0.3416, 0, 0.1963], ["Ca", "2a", 0, 0, 0], ["Ca", "4i", 0.1255, 0, 0.4338], ["Zn", "4i", 0.3381, 0, 0.7751]], "relaxed_in": "r²SCAN", "before_relaxation": {"source": "a calculated one from the Alexandria database", "space_group": "C2/m", "cell": {"a": 13.072, "b": 4.396, "c": 9.79, "beta": 114.73}, "sites": [["Sr", "4i", 0.3437, 0, 0.1988], ["Ca", "2a", 0, 0, 0], ["Ca", "4i", 0.1255, 0, 0.4358], ["Zn", "4i", 0.3428, 0, 0.7757]]}}, "values": {"formation_energy_eV_per_atom": -0.117, "energy_above_hull_meV_per_atom": 31, "cohesive_energy_eV_per_atom": 1.94, "band_gap_eV": 0.0, "states_at_fermi_level_per_eV_per_atom": 0.73, "unenhanced_sommerfeld_coefficient_mJ_per_K2_per_mol_of_atoms": 1.73, "density_g_per_cm3": 2.77, "volume_Å3_per_atom": 36.53, "magnetic_order": "ferromagnetic", "kind_of_order_is_decided_in_this_method": false, "net_moment_μB_per_formula_unit": 0.51, "dimensions_of_bonding": 3, "is_polar": false, "nearest_neighbours_Å": {"Ca–Zn": 3.16, "Sr–Zn": 3.32}, "neighbours": {"Sr": "2 Zn at 3.32 Å (81° apart), 7 Ca (2 at 4.04, 2 at 4.09 and 3 at 4.11 Å) and 4 Sr (2 at 4.18 and 2 at 4.32 Å) [2 more Zn at 4.12 to 4.15 Å]", "Ca1": "4 Zn at 3.18 Å, 2 Ca at 3.86 Å and 6 Sr (4 at 4.04 and 2 at 4.11 Å)", "Ca2": "3 Zn (2 at 3.16 and 1 at 3.34 Å), 4 Ca (2 at 3.70, 1 at 3.86 and 1 at 4.07 Å) and 4 Sr (2 at 4.09 and 2 at 4.11 Å)", "Zn": "5 Ca (2 at 3.16, 2 at 3.18 and 1 at 3.34 Å) and 2 Sr at 3.32 Å"}, "lowest_mixture_of_other_formulas": [{"formula": "CaZn", "space_group": "Pnma", "share_of_atoms": 0.571, "formation_energy_eV_per_atom": -0.252, "structure_is_by_analogy": true}, {"formula": "Sr2Ca", "space_group": "P-3m1", "share_of_atoms": 0.429, "formation_energy_eV_per_atom": -0.01, "structure_is_from": "our own calculations"}], "energy_above_that_mixture_meV_per_atom": 31}, "notes_on_the_results": {"notes": ["A rougher run with slight opposed spins ended close enough in energy to parallel spins that those may not be the lowest, so the kind of order isn't decided.", "The relaxed crystal is itself among the listed phases, one from Alexandria."]}, "run_times": {"relaxation_and_ground_state": ["The learned potential PET-MAD, first guess at the structure, which DFT may not use (7 atoms): 14 s on 4 vCPUs (AMD EPYC).", "r²SCAN single point, 7 runs (7 atoms): from 13 s (120 k-points, light settings) to 71 s (120 k-points, spin-polarised, light settings) on 4 vCPUs (AMD EPYC), summing to 4.5 min.", "r²SCAN single point, 9 runs (spin-polarised, light settings): from 18 s (14 atoms, 60 k-points) to 75 s (14 atoms, 72 k-points) on 16 vCPUs (AMD EPYC), summing to 5.1 min.", "r²SCAN relaxation, 4 runs (7 atoms): from 14 s (144 k-points, 7 steps) to 79 s (400 k-points, spin-polarised, 6 steps) on 16 vCPUs (AMD EPYC), summing to 2.6 min.", "r²SCAN single point with band energies (7 atoms, 400 k-points, bands at 241 k-points, spin-polarised): 43 s on 16 vCPUs (AMD EPYC).", "Together these used 2.6 vCPU-hours."]}}